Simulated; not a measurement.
{"formula": "CsGa(SeO3)2", "space_group": "C2/m", "property": "relaxed structure and formation energy", "method": {"name": "r²SCAN", "program": "dft", "known_error": "On oxides and halides in our tests, it missed measured formation enthalpies by 0.07 eV per atom and volumes by 1% on average. Its competing phases and elements may have used any of our builds. Put on one zero, their energies agreed within 0.13 meV per atom in nine of ten, but about one magnetic run in fifty ended in another state."}, "notes": ["A learned potential took the relaxation's first steps, and DFT finished it. No distortion of lower symmetry was looked for, except any that an order of spins or orbitals brings, so the crystal may be unstable against one.", "The hull is built from a list of measured and predicted phases of these elements, in the same method. Most of those were relaxed by a learned potential and then loosely by DFT, which in a few left the potential's cell as it was.", "A label such as Cs1 counts that element's sites, in the structure's order.", "The formation energy is relative to bcc Cs, α-Ga, trigonal Se and O₂ molecules.", "Our list of phases has no other structure of this formula, so none was compared.", "The gap in r²SCAN is typically 20 to 30% too narrow, by our tests."], "structure": {"cell": {"a": 13.901, "b": 5.495, "c": 18.398, "beta": 107.7}, "sites": [["Cs", "2a", 0, 0, 0], ["Cs", "2d", 0, 0.5, 0.5], ["Cs", "4i", 0.0495, 0, 0.7073], ["Ga", "4i", 0.299, 0, 0.6347], ["Ga", "4i", 0.3433, 0, 0.1279], ["Se", "4i", 0.2061, 0, 0.4543], ["Se", "4i", 0.2359, 0, 0.9445], ["Se", "4i", 0.2418, 0, 0.2666], ["Se", "4i", 0.4454, 0, 0.8196], ["O", "4i", 0.1799, 0, 0.5396], ["O", "4i", 0.346, 0, 0.018], ["O", "4i", 0.3449, 0, 0.2355], ["O", "4i", 0.4207, 0, 0.7229], ["O", "8j", 0.0344, 0.2763, 0.8479], ["O", "8j", 0.1332, 0.242, 0.4109], ["O", "8j", 0.2258, 0.2595, 0.6721], ["O", "8j", 0.2429, 0.26, 0.1076]], "relaxed_in": "r²SCAN", "before_relaxation": {"source": "a measured one from the Crystallography Open Database", "space_group": "C2/m", "cell": {"a": 13.791, "b": 5.476, "c": 18.305, "beta": 107.61}, "sites": [["Cs", "2a", 0, 0, 0], ["Cs", "2d", 0, 0.5, 0.5], ["Cs", "4i", 0.0493, 0, 0.7075], ["Ga", "4i", 0.2995, 0, 0.635], ["Ga", "4i", 0.3439, 0, 0.1281], ["Se", "4i", 0.2052, 0, 0.4542], ["Se", "4i", 0.2354, 0, 0.9438], ["Se", "4i", 0.2423, 0, 0.2665], ["Se", "4i", 0.4439, 0, 0.8201], ["O", "4i", 0.1784, 0, 0.5395], ["O", "4i", 0.3469, 0, 0.0179], ["O", "4i", 0.3472, 0, 0.236], ["O", "4i", 0.4212, 0, 0.724], ["O", "8j", 0.0322, 0.277, 0.8487], ["O", "8j", 0.1311, 0.2418, 0.4108], ["O", "8j", 0.2256, 0.2609, 0.6721], ["O", "8j", 0.2434, 0.2601, 0.108]]}}, "values": {"formation_energy_eV_per_atom": -1.403, "energy_above_hull_meV_per_atom": 0, "cohesive_energy_eV_per_atom": 3.97, "band_gap_eV": 4.71, "gap_is_direct": false, "least_direct_gap_eV": 4.74, "density_g_per_cm3": 4.53, "volume_Å3_per_atom": 16.73, "magnetic_order": "none", "dimensions_of_bonding": 3, "is_polar": false, "nearest_neighbours_Å": {"Se–O": 1.7, "Ga–O": 1.95, "Cs–O": 3.06}, "neighbours": {"Cs1": "12 O (4 at 3.34, 4 at 3.56 and 4 at 3.65 Å) and 2 Se at 3.72 Å [4 more Se at 4.20 Å]", "Cs2": "12 O (4 at 3.16, 4 at 3.64 and 4 at 3.95 Å) [4 more O at 4.56 to 4.68 Å]", "Cs3": "10 O at 3.06 to 3.34 Å [3 more O at 3.96 to 4.02 Å]", "Ga1 and Ga2": "6 O at 1.95 to 2.03 Å [GaO₆ octahedron, angles 74 to 97°]", "Se1, Se3 and Se4": "3 O at 1.70 to 1.72 Å [SeO₃ trigonal pyramid]", "Se2": "3 O at 1.71 Å and 1 Cs at 3.72 Å", "O1, O2 and O4": "1 Se at 1.71 to 1.72 Å, 1 Ga at 1.96 to 2.03 Å (Se–O–Ga 117 to 136°) and 2 Cs at 3.34 to 3.64 Å", "O3, O5 and O6": "1 Se at 1.70 to 1.71 Å, 1 Ga at 1.97 to 2.03 Å (Se–O–Ga 96 to 126°) and 2 Cs at 3.06 to 3.34 Å", "O7": "1 Se at 1.71 Å, 1 Ga at 1.99 Å (Se–O–Ga 136°) and 2 Cs at 3.07 and 3.95 Å", "O8": "1 Se at 1.71 Å, 1 Ga at 1.95 Å (Se–O–Ga 116°) and 1 Cs at 3.65 Å"}, "lowest_mixture_of_other_formulas": [{"formula": "CsGa3(Se2O5)3(SeO3)2", "space_group": "P-62c", "share_of_atoms": 0.471, "formation_energy_eV_per_atom": -1.169, "structure_is_by_analogy": true}, {"formula": "Cs2Se2O5", "space_group": "Pbca", "share_of_atoms": 0.386, "formation_energy_eV_per_atom": -1.366, "structure_is_by_analogy": true}, {"formula": "Ga2O3", "space_group": "C2/m", "share_of_atoms": 0.143, "formation_energy_eV_per_atom": -2.087, "structure_is_from": "the Materials Project"}], "energy_above_that_mixture_meV_per_atom": -27}, "measured": ["Measured at 173 K: a = 13.791 Å, b = 5.476 Å, c = 18.305 Å and β = 107.61° (Lee and Ok, Inorganic Chemistry, 2013; COD 4334771). The relaxed volume is 1.6% larger. In the measured cell, the relaxed fractional coordinates put every atom within 0.04 Å of its measured place.", "Measured: volume 16.47 Å³/atom (173 K, diffraction)."], "notes_on_the_results": {"notes": ["Through its 6 O, Ga1 shares corners with 6 Se. Through its 6 O, Ga2 shares an edge with 1 Se, and corners with 4 Se. Through their 3 O, Se1 to Se3 each share corners with 3 Ga. Through its 3 O, Se4 shares an edge with 1 Ga, and a corner with 1 Ga. That count leaves out Cs.", "The relaxed crystal is itself among the listed phases, one from the Materials Project, and the Materials Project or the COD lists a sample in its space group.", "No moments survive from a start with parallel spins.", "The band gap is indirect, from the zone-boundary point k = (1, 0, 0) to Γ. The least direct gap lies at a point near k = (0.39, 0, 0.08). Here k is in the reciprocal axes of the conventional cell."]}, "run_times": {"relaxation_and_ground_state": ["The learned potential PET-MAD, first guess at the structure, which DFT may not use (40 atoms): 16 s on 4 vCPUs (AMD EPYC).", "r²SCAN single point, 2 runs (40 atoms): 13 s (15 k-points, spin-polarised) and 22 s (80 k-points) on 16 vCPUs (AMD EPYC).", "r²SCAN relaxation (40 atoms, 15 k-points, 6 steps): 23 s on 16 vCPUs (AMD EPYC).", "r²SCAN single point with band energies, 3 runs (40 atoms, 15 k-points): from 8 s (bands at 11 k-points) to 26 s (bands at 52 k-points) on 16 vCPUs (AMD EPYC), summing to 52 s.", "Together these used 30 vCPU-minutes."]}}